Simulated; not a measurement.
{"formula": "La5Se5S2", "space_group": "C2/m", "property": "orbital make-up of the electronic states", "method": {"name": "r²SCAN+rVV10, with Löwdin's projections of the states", "program": "our DFT code", "known_error": "In our tests on 61 crystals, our DFT code and VASP agreed within 0.05 eV on a centre and 1 point on a share nine times in ten, but another choice of orbitals often changes a share by 10 to 60% of itself, and typically moves a centre by 0.1 eV, or by 0.3 for an early metal's d and 0.7 for a metal's p."}, "notes": ["Our DFT code projects the states on free atoms' orbitals, made orthogonal by Löwdin's method, and our own script averages over energy, so counts and shares are approximate.", "A shell's centre is the mean energy of the middle 80% of its filled states, over all its element's atoms, and its marks are the means around their 10% and 90% points. Its count includes its share of the bonds, so a formally empty shell has one too.", "Energies are from the Fermi level, and states are counted down to −12 eV, or −17 for La 5d, Se 4p and S 3p. A shell may have gaps between its marks, so its centre is a mean and needn't be a level. Weight in a distant band can pull a mark far out, and the centre too.", "Densities of states are of both spins, and are converged to about 5%, except beside narrow peaks and in dips. Those at the Fermi level are averaged over about 0.1 eV, so beside a steep edge they take in its tail.", "The rest of the states lies in shells that aren't named, such as most elements' outer s, or in no orbital, as between the atoms. Most metals' empty p shells aren't projected on, so their neighbours' counts and shares take in part of that weight.", "The d shell of La is wide enough to take in part of the neighbours' states, so its weight in the filled states and at the Fermi level can be too high.", "The f shell of La is empty in the free atom, so its count is mixed in from other states, and its weight in the filled states and at the Fermi level depends much on the projection.", "These states are calculated without spin–orbit coupling, which would split Se 4p."], "structure": {"cell": {"a": 14.042, "b": 4.177, "c": 12.331, "beta": 106.31}, "sites": [["La", "2a", 0, 0, 0], ["La", "4i", 0.1103, 0, 0.4141], ["La", "4i", 0.3104, 0, 0.194], ["Se", "2d", 0, 0.5, 0.5], ["Se", "4i", 0.2584, 0, 0.6492], ["Se", "4i", 0.3389, 0, 0.9482], ["S", "4i", 0.044, 0, 0.7887]], "relaxed_in": "r²SCAN+rVV10", "starting_structure": "a calculated one from the Alexandria database"}, "values": {"filled_shells": {"La 5d": {"electrons_per_atom": 1.8, "centre_eV": null, "lower_mark_eV": null, "upper_mark_eV": -1.7}, "La 4f": {"electrons_per_atom": 0.2, "centre_eV": -3.19, "lower_mark_eV": -4.3, "upper_mark_eV": -1.5}, "Se 4p": {"electrons_per_atom": 4.6, "centre_eV": -3.74, "lower_mark_eV": -4.9, "upper_mark_eV": -2.7}, "S 3p": {"electrons_per_atom": 4.6, "centre_eV": -3.95, "lower_mark_eV": -4.9, "upper_mark_eV": -2.9}}, "states_at_the_fermi_level_per_eV_per_atom": 0.16, "mean_states_per_eV_per_atom_in_ranges_from_the_fermi_level": {"−1.5 to 0 eV": 0.056, "−0.3 to 0 eV": 0.16, "0 to 0.3 eV": 0.2, "0 to 1.5 eV": 1.81}, "shares_at_the_fermi_level_percent": {"La 5d": 76, "La 4f": 14, "Se 4p": 5, "S 3p": 1, "the rest": 4}, "states_at_the_fermi_level_per_eV_per_atom_of_its_element": {"La 5d": 0.29, "La 4f": 0.052, "Se 4p": 0.02, "S 3p": 0.011}}, "ground_state": {"method": "r²SCAN+rVV10", "program": "our DFT code", "energy_above_hull_meV_per_atom": 29, "magnetic_order": "none"}, "notes_on_the_results": {"notes": ["Part of La 5d lies far down, among the s bands, which pull its lower mark down to −11.5 eV, and can pull its centre too, which comes out at −4.53 eV, so neither is given as a value.", "Within 1.5 eV of the Fermi level the density of states, per eV and atom and averaged over about 0.1 eV, is highest (7.12) at the upper end of that range. Unaveraged, it is under 0.002, as in a gap or a very light band, from about −2.08 to −0.88 eV."]}, "run_times": {"this_property": ["Our DFT code, r²SCAN+rVV10 single point with density of states (12 atoms, 243 k-points, 1,734-point k-mesh for the density of states): 96 s on 16 vCPUs (AMD EPYC)."]}}